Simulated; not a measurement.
{"series": "Ions by the loss of Cl from CHₙCl, in the gas", "what_changes": "the number of H ligands, n", "about": "These values are gathered from the members' own records, and the series may have further members that aren't given here. A pair of members is compared in the methods that have both. The methods disagree on it if two put it in opposite orders, each by more than any stated margin, and it's otherwise too close to tell if one is within that margin. Signs are counted likewise. A percentage is null where the mean size is within the margin. Agreement between methods doesn't show that they're right.", "quantities": [{"quantity": "the threshold at 0 K of dissociative attachment, with the electron on what is lost, in eV", "methods_and_checks": ["A threshold is the least energy that an electron has to bring for the parts at rest, with no barrier or resonance calculated, and a negative one means that the step gives out energy. Single points in PySCF, in a triple-zeta basis with diffuse functions (quadruple zeta for CCSD(T)), on ωB97X-D3(BJ) structures, with a shared spin–orbit shift and, unless the value is vertical, zero-point energy. A member may never have been made. Each ion has the lowest form that any start reached. Other isomers weren't searched for, and may lie lower. Thresholds of attachment aren't checked against measurements."], "members": [{"member": "e⁻ + CCl → C + Cl⁻", "ωB97M-V": 0.6, "PBE0-D3(BJ)": 0.79, "r²SCAN-D4": 0.73, "B2GP-PLYP-D3(BJ)": 0.52, "CCSD(T)": 0.55}, {"member": "e⁻ + CHCl → CH + Cl⁻", "note": "The methods disagree on the spin of CHCl: the triplet is lower in PBE0-D3(BJ), by up to 0.04 eV. The relaxed CHCl is taken as the singlet in every method. In the reference determinant of CCSD(T), CHCl is a mixture of spins (⟨S²⟩ is 0.42, against 0.00 for a pure singlet), which makes CCSD(T) less sure.", "ωB97M-V": 0.51, "PBE0-D3(BJ)": 0.6, "r²SCAN-D4": 0.75, "B2GP-PLYP-D3(BJ)": 0.41, "CCSD(T)": 0.42}, {"member": "e⁻ + CH2Cl → CH2 + Cl⁻", "ωB97M-V": 0.52, "PBE0-D3(BJ)": 0.6, "r²SCAN-D4": 0.47, "B2GP-PLYP-D3(BJ)": 0.47, "CCSD(T)": 0.47}, {"member": "e⁻ + CH3Cl → CH3 + Cl⁻", "ωB97M-V": 0.0, "PBE0-D3(BJ)": 0.02, "r²SCAN-D4": -0.18, "B2GP-PLYP-D3(BJ)": -0.07, "CCSD(T)": -0.03}], "agreement": {"margin": 0.05, "all methods": {"on_each_member's_sign": {"agree": 3, "disagree": 0, "too_close_to_tell": 1}, "on_each_pair's_order": {"agree": 3, "disagree": 1, "too_close_to_tell": 2}}, "PBE0-D3(BJ) against ωB97M-V": {"on_each_member's_sign": {"agree": 3, "disagree": 0, "too_close_to_tell": 1}, "on_each_pair's_order": {"agree": 5, "disagree": 0, "too_close_to_tell": 1}, "mean_difference": 0.095, "mean_absolute_difference_as_percent_of_the_mean_size": 23.3, "mean_absolute_difference_in_changes_between_members_as_percent_of_their_mean_size": 28.7}, "r²SCAN-D4 against ωB97M-V": {"on_each_member's_sign": {"agree": 3, "disagree": 0, "too_close_to_tell": 1}, "on_each_pair's_order": {"agree": 4, "disagree": 0, "too_close_to_tell": 2}, "mean_difference": 0.035, "mean_absolute_difference_as_percent_of_the_mean_size": 36.8, "mean_absolute_difference_in_changes_between_members_as_percent_of_their_mean_size": 79.6}, "B2GP-PLYP-D3(BJ) against ωB97M-V": {"on_each_member's_sign": {"agree": 3, "disagree": 0, "too_close_to_tell": 1}, "on_each_pair's_order": {"agree": 4, "disagree": 0, "too_close_to_tell": 2}, "mean_difference": -0.075, "mean_absolute_difference_as_percent_of_the_mean_size": 18.4, "mean_absolute_difference_in_changes_between_members_as_percent_of_their_mean_size": 8.8}, "CCSD(T) against ωB97M-V": {"on_each_member's_sign": {"agree": 3, "disagree": 0, "too_close_to_tell": 1}, "on_each_pair's_order": {"agree": 5, "disagree": 0, "too_close_to_tell": 1}, "mean_difference": -0.055, "mean_absolute_difference_as_percent_of_the_mean_size": 13.5, "mean_absolute_difference_in_changes_between_members_as_percent_of_their_mean_size": 9.9}}}, {"quantity": "the threshold at 0 K of dissociative ionisation, in eV", "methods_and_checks": ["A threshold is the least energy that an electron has to bring for the parts at rest, with no barrier or resonance calculated, and a negative one means that the step gives out energy. Single points in PySCF, in a triple-zeta basis with diffuse functions (quadruple zeta for CCSD(T)), on ωB97X-D3(BJ) structures, with a shared spin–orbit shift and, unless the value is vertical, zero-point energy. A member may never have been made. Each ion has the lowest form that any start reached. Other isomers weren't searched for, and may lie lower. The check that follows covers only the members that are marked as within it. On 16 measured thresholds of dissociative ionisation (of halomethanes, three hydrides and three carbonyls), ωB97M-V is off by a mean of 0.25 eV (2.1%), which passes the limit of 3% that was set beforehand, as do its trends."], "members": [{"member": "e⁻ + CCl → C⁺ + Cl + 2 e⁻", "ωB97M-V": 15.49, "PBE0-D3(BJ)": 15.82, "r²SCAN-D4": 15.97, "B2GP-PLYP-D3(BJ)": 15.35, "CCSD(T)": 15.27}, {"member": "e⁻ + CHCl → CH⁺ + Cl + 2 e⁻", "note": "It's within the check. The methods disagree on the spin of CHCl: the triplet is lower in PBE0-D3(BJ), by up to 0.04 eV. The relaxed CHCl is taken as the singlet in every method. In the reference determinant of CCSD(T), CHCl is a mixture of spins (⟨S²⟩ is 0.42, against 0.00 for a pure singlet), which makes CCSD(T) less sure.", "ωB97M-V": 14.77, "PBE0-D3(BJ)": 15.11, "r²SCAN-D4": 15.27, "B2GP-PLYP-D3(BJ)": 14.7, "CCSD(T)": 14.53}, {"member": "e⁻ + CH2Cl → CH2⁺ + Cl + 2 e⁻", "ωB97M-V": 14.38, "PBE0-D3(BJ)": 14.6, "r²SCAN-D4": 14.64, "B2GP-PLYP-D3(BJ)": 14.23, "CCSD(T)": 14.33}, {"member": "e⁻ + CH3Cl → CH3⁺ + Cl + 2 e⁻", "note": "It's within the check.", "ωB97M-V": 13.32, "PBE0-D3(BJ)": 13.53, "r²SCAN-D4": 13.54, "B2GP-PLYP-D3(BJ)": 13.21, "CCSD(T)": 13.3}], "agreement": {"margin": 0.05, "all methods": {"on_each_member's_sign": {"agree": 4, "disagree": 0}, "on_each_pair's_order": {"agree": 6, "disagree": 0}}, "PBE0-D3(BJ) against ωB97M-V": {"on_each_member's_sign": {"agree": 4, "disagree": 0}, "on_each_pair's_order": {"agree": 6, "disagree": 0}, "mean_difference": 0.275, "mean_absolute_difference_as_percent_of_the_mean_size": 1.9, "mean_absolute_difference_in_changes_between_members_as_percent_of_their_mean_size": 7.2}, "r²SCAN-D4 against ωB97M-V": {"on_each_member's_sign": {"agree": 4, "disagree": 0}, "on_each_pair's_order": {"agree": 6, "disagree": 0}, "mean_difference": 0.365, "mean_absolute_difference_as_percent_of_the_mean_size": 2.5, "mean_absolute_difference_in_changes_between_members_as_percent_of_their_mean_size": 15.4}, "B2GP-PLYP-D3(BJ) against ωB97M-V": {"on_each_member's_sign": {"agree": 4, "disagree": 0}, "on_each_pair's_order": {"agree": 6, "disagree": 0}, "mean_difference": -0.118, "mean_absolute_difference_as_percent_of_the_mean_size": 0.8, "mean_absolute_difference_in_changes_between_members_as_percent_of_their_mean_size": 3.9}, "CCSD(T) against ωB97M-V": {"on_each_member's_sign": {"agree": 4, "disagree": 0}, "on_each_pair's_order": {"agree": 6, "disagree": 0}, "mean_difference": -0.133, "mean_absolute_difference_as_percent_of_the_mean_size": 0.9, "mean_absolute_difference_in_changes_between_members_as_percent_of_their_mean_size": 12.0}}}, {"quantity": "the threshold at 0 K of dissociative attachment, with the electron on what remains, in eV", "methods_and_checks": ["A threshold is the least energy that an electron has to bring for the parts at rest, with no barrier or resonance calculated, and a negative one means that the step gives out energy. Single points in PySCF, in a triple-zeta basis with diffuse functions (quadruple zeta for CCSD(T)), on ωB97X-D3(BJ) structures, with a shared spin–orbit shift and, unless the value is vertical, zero-point energy. A member may never have been made. Each ion has the lowest form that any start reached. Other isomers weren't searched for, and may lie lower. Thresholds of attachment aren't checked against measurements."], "members": [{"member": "e⁻ + CCl → C⁻ + Cl", "ωB97M-V": 2.86, "PBE0-D3(BJ)": 2.9, "r²SCAN-D4": 2.82, "B2GP-PLYP-D3(BJ)": 2.85, "CCSD(T)": 2.83}, {"member": "e⁻ + CHCl → CH⁻ + Cl", "note": "The methods disagree on the spin of CHCl: the triplet is lower in PBE0-D3(BJ), by up to 0.04 eV. The relaxed CHCl is taken as the singlet in every method. In the reference determinant of CCSD(T), CHCl is a mixture of spins (⟨S²⟩ is 0.42, against 0.00 for a pure singlet), which makes CCSD(T) less sure.", "ωB97M-V": 2.86, "PBE0-D3(BJ)": 2.73, "r²SCAN-D4": 2.79, "B2GP-PLYP-D3(BJ)": 2.73, "CCSD(T)": 2.75}, {"member": "e⁻ + CH2Cl → CH2⁻ + Cl", "ωB97M-V": 3.45, "PBE0-D3(BJ)": 3.58, "r²SCAN-D4": 3.51, "B2GP-PLYP-D3(BJ)": 3.43, "CCSD(T)": 3.35}, {"member": "e⁻ + CH3Cl → CH3⁻ + Cl", "ωB97M-V": 3.53, "PBE0-D3(BJ)": 3.61, "r²SCAN-D4": 3.52, "B2GP-PLYP-D3(BJ)": 3.48, "CCSD(T)": 3.44}], "agreement": {"margin": 0.05, "all methods": {"on_each_member's_sign": {"agree": 4, "disagree": 0}, "on_each_pair's_order": {"agree": 4, "disagree": 0, "too_close_to_tell": 2}}, "PBE0-D3(BJ) against ωB97M-V": {"on_each_member's_sign": {"agree": 4, "disagree": 0}, "on_each_pair's_order": {"agree": 4, "disagree": 0, "too_close_to_tell": 2}, "mean_difference": 0.03, "mean_absolute_difference_as_percent_of_the_mean_size": 3.0, "mean_absolute_difference_in_changes_between_members_as_percent_of_their_mean_size": 31.5}, "r²SCAN-D4 against ωB97M-V": {"on_each_member's_sign": {"agree": 4, "disagree": 0}, "on_each_pair's_order": {"agree": 4, "disagree": 0, "too_close_to_tell": 2}, "mean_difference": -0.015, "mean_absolute_difference_as_percent_of_the_mean_size": 1.4, "mean_absolute_difference_in_changes_between_members_as_percent_of_their_mean_size": 16.2}, "B2GP-PLYP-D3(BJ) against ωB97M-V": {"on_each_member's_sign": {"agree": 4, "disagree": 0}, "on_each_pair's_order": {"agree": 4, "disagree": 0, "too_close_to_tell": 2}, "mean_difference": -0.0525, "mean_absolute_difference_as_percent_of_the_mean_size": 1.7, "mean_absolute_difference_in_changes_between_members_as_percent_of_their_mean_size": 15.0}, "CCSD(T) against ωB97M-V": {"on_each_member's_sign": {"agree": 4, "disagree": 0}, "on_each_pair's_order": {"agree": 5, "disagree": 0, "too_close_to_tell": 1}, "mean_difference": -0.0825, "mean_absolute_difference_as_percent_of_the_mean_size": 2.6, "mean_absolute_difference_in_changes_between_members_as_percent_of_their_mean_size": 9.6}}}]}